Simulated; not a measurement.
{"formula": "Fe4Rh5Cu", "space_group": "P4/mmm", "property": "orbital make-up of the electronic states", "method": {"name": "r²SCAN, with Löwdin's projections of the states", "program": "our DFT code", "known_error": "In our tests on 61 crystals, our DFT code and VASP agreed within 0.05 eV on a centre and 1 point on a share nine times in ten, but another choice of orbitals often changes a share by 10 to 60% of itself, and typically moves a centre by 0.1 eV, or by 0.3 for an early metal's d and 0.7 for a metal's p."}, "notes": ["Our DFT code projects the states on free atoms' orbitals, made orthogonal by Löwdin's method, and our own script averages over energy, so counts and shares are approximate.", "A shell's centre is the mean energy of the middle 80% of its filled states, over all its element's atoms, and its marks are the means around their 10% and 90% points. Its count includes its share of the bonds, so a formally empty shell has one too.", "Energies are from the Fermi level, and states are counted down to −12 eV. A shell may have gaps between its marks, so its centre is a mean and needn't be a level. Weight in a distant band can pull a mark far out, and the centre too.", "Densities of states are of both spins, and are converged to about 5%, except beside narrow peaks and in dips. Those at the Fermi level are averaged over about 0.1 eV, so beside a steep edge they take in its tail.", "The rest of the states lies in shells that aren't named, such as most elements' outer s, or in no orbital, as between the atoms. Most metals' empty p shells aren't projected on, so their neighbours' counts and shares take in part of that weight.", "The remaining notes are on the crystal's structure and ground state.", "r²SCAN puts the magnetic metals Cr, Fe and Co too low in energy beside many of their compounds, so one that has been made can seem unstable, most of all where that element is among its competing phases.", "r²SCAN can give a metal moments that are too large, or that the real one lacks, and can choose the wrong order."], "caution": "The crystal's structure or ground state is in some doubt; see the notes after the results.", "values": {"filled_shells": {"Fe 3d": {"electrons_per_atom": 6.4, "centre_eV": -3.94, "lower_mark_eV": -5.7, "upper_mark_eV": -1.6}, "Rh 4d": {"electrons_per_atom": 8.4, "centre_eV": -3.0, "lower_mark_eV": -5.3, "upper_mark_eV": -1.1}, "Cu 3d": {"electrons_per_atom": 9.7, "centre_eV": -2.4, "lower_mark_eV": -4.1, "upper_mark_eV": -0.9}}, "states_at_the_fermi_level_per_eV_per_atom": 0.38, "mean_states_per_eV_per_atom_in_ranges_from_the_fermi_level": {"−1.5 to 0 eV": 0.91, "−0.3 to 0 eV": 0.31, "0 to 0.3 eV": 0.52, "0 to 1.5 eV": 0.99}, "shares_at_the_fermi_level_percent": {"Fe 3d": 51, "Rh 4d": 27, "Cu 3d": 5, "the rest": 17}, "states_at_the_fermi_level_per_eV_per_atom_of_its_element": {"Fe 3d": 0.48, "Rh 4d": 0.2, "Cu 3d": 0.18}}, "structure": {"cell": {"a": 3.003, "c": 14.717}, "sites": [["Fe", "2g", 0, 0, 0.1024], ["Fe", "2g", 0, 0, 0.3078], ["Rh", "1c", 0.5, 0.5, 0], ["Rh", "2h", 0.5, 0.5, 0.2017], ["Rh", "2h", 0.5, 0.5, 0.4002], ["Cu", "1b", 0, 0, 0.5]], "relaxed_in": "r²SCAN", "starting_structure": "a calculated one from the Alexandria database"}, "ground_state": {"method": "r²SCAN", "program": "our DFT code", "energy_above_hull_meV_per_atom": 9, "magnetic_order": "ferromagnetic"}, "notes_on_the_results": {"notes": ["Within 1.5 eV of the Fermi level the density of states, per eV and atom and averaged over about 0.1 eV, is highest (1.60) at −1.40 eV. Within 1.5 eV of the Fermi level it is lowest (0.30) at −0.15 eV.", "The remaining notes are on the crystal's structure and ground state.", "The ground state leaves out spin–orbit coupling, which is strong on Rh, and can change or remove the moments, and with them the order and any gap."]}, "run_times": {"this_property": ["Our DFT code, r²SCAN single point with density of states (10 atoms, 432 k-points, 2,420-point k-mesh for the density of states, spin-polarised): 50 s on 16 vCPUs (AMD EPYC)."]}}